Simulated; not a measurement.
{"formula": "K2(OH)Br", "space_group": "P2_1/m", "property": "point defect", "of": {"defect": "interstitial H"}, "method": {"name": "DD-RSH-CAM supercell at one k-point, with the atoms held where r²SCAN left them after a search in PBEsol, and corrected for its size", "program": "VASP 6.6.1, with our DFT code for the band gap and the permittivities, and pydefect 0.10.1 for the correction"}, "notes": ["Charges from +1 to −1 were calculated, in a supercell of 50 atoms whose images lie 10.0 Å apart. There, at one mean-value k-point, away from Γ, VASP relaxed eleven defect structures with PBEsol, and then, with r²SCAN, the best at each charge that the defect held. A relaxation stops, often at its first step in the second functional, once it is predicted to gain under 4 meV more in the first or 8 meV in the second, and that gain is counted. One that runs out of steps may have up to 50 meV left. The size correction (after Kumagai and Oba) uses a static permittivity of 5.4 to 6.2 by axis.", "VASP then ran DD-RSH-CAM on four of the defect's structures and on the perfect cell, with the atoms held. Those are the states that were stable in r²SCAN or might become so, and the hybrid hasn't tested any other charge. The valence-band top is the perfect cell's highest level, moved by r²SCAN's step from its k-point to the true top, and the gap of 7.7 eV is DD-RSH-CAM's by our DFT code. DD-RSH-CAM's share of exact exchange falls from 100% at short range to 42% at long range, which is the inverse of the crystal's electronic permittivity, and is half way between at 0.4 Å.", "Only its likeliest places were calculated, so a lower one may have been missed. Only the nearest neighbours are listed, so longer bonds may be left out.", "In our tests on nine oxides of Zn, Cd or main-group metals, DD-RSH-CAM's gap was always wider than the measured one, by 0.7 eV on average. So this gap may be too wide, and levels may lie nearer one edge or both than is given.", "The remaining notes are on the crystal's structure and ground state.", "The gap in r²SCAN is typically 20 to 30% too narrow, by our tests."], "values": {"host_band_gap_eV": 7.72, "stable_charges": [1, -1], "transition_levels": [{"charges": "+1/-1", "above_valence_band_eV": 6.01, "below_conduction_band_eV": 1.7}]}, "structure": {"cell": {"a": 6.71, "b": 4.248, "c": 8.47, "beta": 108.15}, "sites": [["K", "2e", 0.205, 0.25, 0.3818], ["K", "2e", 0.2098, 0.25, 0.966], ["O", "2e", 0.8135, 0.25, 0.8281], ["H", "2e", 0.6622, 0.25, 0.7887], ["Br", "2e", 0.6784, 0.25, 0.3]], "relaxed_in": "r²SCAN", "starting_structure": "a calculated one from the Materials Project"}, "ground_state": {"method": "r²SCAN", "program": "our DFT code", "energy_above_hull_meV_per_atom": 3, "magnetic_order": "none"}, "notes_on_the_results": {"notes": ["As the Fermi level rises through the gap, the defect's charge goes from +1 to −1. (+1/−1) lies 6.01 eV above the valence-band top and 1.70 eV below the conduction-band bottom. It takes more than one electron at once (negative U), and there the charge 0 lies 1.03 eV higher.", "Counting from the valence-band top, the study from r²SCAN's energies, in HSE06's gap of 5.2 eV, has (+1/0) at 3.42 eV; (0/−1) unsettled at 4.49 eV. That puts (+1/0) 1.75 eV below HSE06's conduction-band bottom. That study's energy at a charge of 0 isn't plain r²SCAN's, whose self-interaction tends to spread a carrier. The trapped electron's energy is taken from its orbital, as calculated in the same structure without that carrier.", "At a charge of +1, it has 1 O at 0.98 Å. At a charge of −1, it has 4 K at 2.44 to 2.56 Å.", "With self-interaction taken out, the study in r²SCAN traps an electron 1.75 eV from the conduction-band bottom, at a charge of 0. Methods can differ by half an eV or more on such a carrier, even on one structure."], "on_the_method": {"known_error": "This sort of defect wasn't checked systematically, but donors' levels deeper than 0.1 eV were 0.4 eV from measured ones on average, and anion vacancies' 0.2 eV."}}, "run_times": {"this_property": ["Our DFT code, r²SCAN DFPT permittivity and Born charges with their ground state (10 atoms, 36 k-points, further k-points of its own for the field's response): 11 s on 16 vCPUs (AMD EPYC).", "Our DFT code, RPA@r²SCAN dielectric matrix at one q-point with its ground state (10 atoms, 2 k-points, 957 empty bands, 150 eV screening cutoff): 18 s on 16 vCPUs (Intel Xeon).", "Our DFT code, DD-RSH-CAM single point (10 atoms, 30 k-points): 19 s on 16 vCPUs (Intel Xeon).", "Our DFT code, DD-RSH-CAM's screened stand-in single point with band energies (10 atoms, 30 k-points, bands at 3 k-points): 32 s on 16 vCPUs (Intel Xeon).", "Our DFT code, r²SCAN single point (10 atoms, 36 k-points): 10 s on 4 vCPUs (Intel Xeon).", "Our DFT code, HSE06 single point with band energies (10 atoms, 30 k-points, bands at 3 k-points): 43 s on 16 vCPUs (Intel Xeon).", "Our DFT code, r²SCAN single point with band energies (10 atoms, 96 k-points, bands at 4 k-points): 13 s on 4 vCPUs (Intel Xeon).", "Our DFT code, r²SCAN DFPT Γ-point phonons, permittivity and Born charges with their ground state (10 atoms, 36 k-points, further k-points of its own for the field's response): 19 s on 16 vCPUs (AMD EPYC).", "pydefect, finite-size charge corrections, 16 runs: 1 to 3 s each on 4 vCPUs, summing to 35 s.", "Its runs, timed or not, include those on the perfect crystal, and the semilocal search for the defect's structures."]}}